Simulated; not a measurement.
{"formula": "ScZrTi", "space_group": "Cmcm", "property": "magnetic ground state among collinear orders", "method": {"name": "r²SCAN", "program": "dft", "known_error": "On metals with no moment on V to Ni or in an f shell in our tests, it told rightly whether a magnet has a net moment or is an antiferromagnet in 4 of 7, gave moments to 7 of 18 that have no magnetic order, and made weak magnets' moments several times too large. Its competing phases and elements may have used any of our builds. Put on one zero, their energies agreed within 0.13 meV per atom in nine of ten, but about one magnetic run in fifty ended in another state."}, "notes": ["The moments are spins alone, and a site's is that within a sphere whose radius is about 0.4 of its atom's shortest bond.", "r²SCAN can give a metal moments that are too large, or that the real one lacks, and can choose the wrong order."], "caution": "Some of these results are doubtful; see the notes after them.", "values": {"magnetic_order": "antiferromagnetic", "kind_of_order_is_decided_in_this_method": true, "net_moment_μB_per_formula_unit": 0.0, "site_moments_μB": {"Ti": [0.93, -0.93]}, "list_of_orders": [{"order": "the ground state's order (spins opposed in none of the Ti–Ti pairs at 2.60 Å, none at 4.97 Å and all at 6.52 Å)", "energy_meV_per_magnetic_atom": -5.1}, {"order": "parallel spins", "energy_meV_per_magnetic_atom": 0}, {"order": "spins opposed in none of the Ti–Ti pairs at 2.60 Å, all at 4.97 Å and half at 6.52 Å", "energy_meV_per_magnetic_atom": 3.5}, {"order": "spins opposed in 1/4 of the Ti–Ti pairs at 2.60 Å, all at 4.97 Å and half at 6.52 Å", "energy_meV_per_magnetic_atom": 35}, {"order": "spins opposed in all of the Ti–Ti pairs at 2.60 Å, all at 4.97 Å and half at 6.52 Å (0.2 μB on Ti)", "energy_meV_per_magnetic_atom": 154}]}, "structure": {"cell": {"a": 4.966, "b": 15.505, "c": 3.413}, "sites": [["Sc", "4c", 0, 0.2254, 0.25], ["Zr", "4c", 0, 0.5852, 0.25], ["Ti", "4c", 0, 0.9369, 0.25]], "relaxed_in": "r²SCAN", "starting_structure": "a calculated one from the Alexandria database"}, "ground_state": {"method": "r²SCAN", "program": "dft", "energy_above_hull_meV_per_atom": 78}, "notes_on_the_results": {"notes": ["By their coarse meshes of k-points, the list's energies can be several meV off.", "The crystal's relaxation began in space group P2_1/m with 6 atoms in the primitive cell, and ended within 0.03 Å of the higher symmetry of space group Cmcm.", "Spins are parallel out to 6.03 Å, and opposed in all of the Ti–Ti pairs at 6.53 Å and in none at 6.83 Å. The spins form alternating (100) layers, 2.5 Å apart.", "This is the lowest state found from ten collinear starts. The list's distances and energies, per Ti, are from rougher runs with fewer k-points, on the structure relaxed from parallel spins. With the two compared states relaxed and with the full k-points, this state lies 4.2 meV per Ti below parallel spins. The list leaves out further states, from +51 up."]}}